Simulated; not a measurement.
{"material": "amorphous Pr₀.₈B₀.₂O₁.₅ on monolayer WS₂", "family": "amorphous insulators on monolayer channels", "design": {"channel": "WS2", "host": "Pr", "guest": "B", "share": 0.2, "nitrogen": 0}, "what": "one cell of amorphous Pr₀.₈B₀.₂O₁.₅", "formula": "Pr32B8O60", "method": "Quenched from the melt with the learned potential PET-MAD, which also gave the vibrations, and relaxed with its cell in r²SCAN (our DFT code). The gap with vibrations is from one snapshot, so its difference from the gap at rest is noisy. A gap is at Γ. It passes over one filled level for every 20 anions, and up to as many empty ones that are spread over fewer than ten atoms. The optical permittivity is from r²SCAN in VASP.", "check_against_measurements": {"summary": "This method failed its check, against 20 barriers for holes by photoemission on MoS₂ and WS₂ of one or more layers. A change of insulator was 1.31 eV off (root mean square), where 0.5 was allowed and predicting no change gives 1.28. The values were 1.0 eV off, and the worst, one each of TiO₂ and ZnO, 2.5 eV. Three changes of channel on silica were 0.95 eV off, against 0.57. Six conduction edges by internal photoemission were from 0.4 eV too low to 1.4 eV too high. These figures are from before hydrogen was tethered to the anions in the melt. The channel's gap, which the barrier for electrons subtracts, is unchecked, as are the density, the permittivity and the bonds.", "properties": {}}, "known_limit": "Where our DFT code holds a lanthanide's 4f shell in the core, it uses pslibrary's PAW files with an added f projector. That projector was set by agreement with VASP, so a repeat in VASP isn't wholly independent.", "caveats": ["The learned potential treated Pr as La. DFT has Pr with its 4f shell in the core, so the edges leave out any 4f levels.", "By our own rule, a cell is partly crystallised if its cations' strongest Bragg peak is over half a perfect crystal's. Glassy ones have 0.15 to 0.4 of it, and some lie between.", "The hybrid's gaps of these glasses can miss those of real films by about 2 eV either way. Silica's is 9.9 eV against a measured 8.9 (Afanas'ev and Stesmans, 2000)."], "quench_ps": 13.8, "partly_crystallised": false, "density_g_cm3": 6.042, "optical_permittivity_zz": 4.009, "gap_ev": {"r2scan": 3.797, "hse06": 4.753, "dielectric_dependent_pbe0": 5.491, "dielectric_dependent_pbe0_with_vibrations": 5.143}, "cations": {"B": {"anions_around": 3.0, "median_bond_angstrom": 1.381}, "Pr": {"anions_around": 6.875, "median_bond_angstrom": 2.465}}, "largest_force_left_ev_angstrom": 0.042, "structure_from_learned_potential": {"lattice_angstrom": [[11.685, 0.0, 0.0], [0.0, 11.685, 0.0], [0.0, 0.0, 11.685]], "sites_fractional": [["O", 0.5523, 0.6885, 0.1971], ["Pr", 0.2395, 0.0893, 0.9281], ["Pr", 0.1928, 0.0956, 0.5892], ["Pr", 0.1341, 0.7411, 0.6602], ["O", 0.4383, 0.1231, 0.9776], ["O", 0.557, 0.0734, 0.62], ["O", 0.974, 0.4816, 0.289], ["Pr", 0.7777, 0.7954, 0.2063], ["B", 0.8993, 0.2496, 0.2923], ["Pr", 0.7602, 0.3309, 0.8131], ["O", 0.2668, 0.5435, 0.6478], ["O", 0.8348, 0.5456, 0.5001], ["Pr", 0.3825, 0.7893, 0.0877], ["Pr", 0.9205, 0.4411, 0.0761], ["O", 0.8831, 0.2039, 0.7136], ["O", 0.0266, 0.4964, 0.8572], ["O", 0.998, 0.8144, 0.8262], ["O", 0.1089, 0.3677, 0.0372], ["Pr", 0.0668, 0.8491, 0.0192], ["O", 0.256, 0.9071, 0.9957], ["Pr", 0.7794, 0.15, 0.5512], ["B", 0.6338, 0.741, 0.7336], ["O", 0.8902, 0.2812, 0.406], ["O", 0.2265, 0.699, 0.8353], ["O", 0.6403, 0.6495, 0.8046], ["Pr", 0.4074, 0.6454, 0.7765], ["O", 0.9191, 0.778, 0.3426], ["Pr", 0.3142, 0.3551, 0.6677], ["O", 0.756, 0.7823, 0.9947], ["Pr", 0.5226, 0.8326, 0.5395], ["O", 0.5868, 0.901, 0.0036], ["O", 0.7741, 0.5829, 0.176], ["Pr", 0.2351, 0.2397, 0.3076], ["O", 0.4852, 0.4417, 0.7584], ["O", 0.9421, 0.6529, 0.6388], ["O", 0.7962, 0.9745, 0.6382], ["O", 0.2555, 0.6443, 0.1532], ["Pr", 0.6257, 0.5078, 0.6089], ["O", 0.6424, 0.1215, 0.3599], ["O", 0.5523, 0.4225, 0.0875], ["O", 0.6966, 0.7402, 0.6329], ["Pr", 0.3224, 0.5983, 0.468], ["Pr", 0.5175, 0.0941, 0.1595], ["O", 0.7098, 0.0149, 0.2021], ["Pr", 0.0512, 0.3011, 0.8137], ["O", 0.3047, 0.3935, 0.0767], ["B", 0.7011, 0.8852, 0.9738], ["O", 0.9761, 0.1687, 0.2533], ["O", 0.9269, 0.9233, 0.148], ["B", 0.5436, 0.7323, 0.3056], ["O", 0.4142, 0.9526, 0.2214], ["O", 0.5529, 0.4502, 0.3956], ["Pr", 0.1917, 0.5581, 0.9745], ["O", 0.1464, 0.8524, 0.2509], ["O", 0.0376, 0.9161, 0.575], ["O", 0.2634, 0.3017, 0.8497], ["O", 0.8258, 0.2972, 0.2107], ["O", 0.436, 0.7396, 0.355], ["O", 0.487, 0.6416, 0.5823], ["Pr", 0.4267, 0.4707, 0.2199], ["O", 0.1169, 0.1016, 0.7645], ["O", 0.2354, 0.4311, 0.363], ["O", 0.1225, 0.6275, 0.4599], ["O", 0.6364, 0.7731, 0.3669], ["O", 0.122, 0.3072, 0.6146], ["Pr", 0.0058, 0.9736, 0.3239], ["Pr", 0.0494, 0.4409, 0.4701], ["Pr", 0.8916, 0.641, 0.851], ["Pr", 0.7642, 0.4642, 0.3241], ["O", 0.0159, 0.6428, 0.053], ["B", 0.2108, 0.3201, 0.068], ["Pr", 0.4573, 0.3281, 0.9352], ["O", 0.8207, 0.5024, 0.6972], ["B", 0.867, 0.5663, 0.6112], ["O", 0.3898, 0.0078, 0.5272], ["Pr", 0.5654, 0.0376, 0.8363], ["O", 0.6609, 0.311, 0.5888], ["O", 0.8929, 0.2727, 0.952], ["B", 0.7184, 0.0427, 0.3163], ["Pr", 0.6313, 0.5981, 0.0161], ["O", 0.2994, 0.7882, 0.5496], ["Pr", 0.0747, 0.6584, 0.2629], ["O", 0.6184, 0.2206, 0.8736], ["O", 0.8, 0.9949, 0.3872], ["O", 0.4289, 0.2537, 0.2648], ["O", 0.4294, 0.6234, 0.9727], ["O", 0.3749, 0.0902, 0.7154], ["O", 0.2209, 0.208, 0.1005], ["Pr", 0.2941, 0.9019, 0.3692], ["O", 0.7582, 0.978, 0.9236], ["O", 0.0277, 0.0397, 0.9675], ["O", 0.1768, 0.0671, 0.3888], ["Pr", 0.5181, 0.2516, 0.4485], ["Pr", 0.9398, 0.0004, 0.7757], ["B", 0.4401, 0.0612, 0.6204], ["O", 0.3322, 0.2393, 0.5031], ["Pr", 0.855, 0.8211, 0.5292], ["O", 0.7808, 0.4921, 0.9421], ["O", 0.548, 0.8233, 0.7461], ["Pr", 0.8741, 0.1083, 0.0697]]}, "structure_after_r2scan": {"lattice_angstrom": [[11.617, -0.13, -0.372], [-0.13, 11.064, -0.266], [-0.372, -0.266, 11.898]], "sites_fractional": [["O", 0.5384, 0.6892, 0.2054], ["Pr", 0.2089, 0.1076, 0.9417], ["Pr", 0.2153, 0.0188, 0.597], ["Pr", 0.1372, 0.7242, 0.7024], ["O", 0.412, 0.1309, 0.9657], ["O", 0.5835, 0.0563, 0.6504], ["O", 0.9624, 0.49, 0.2889], ["Pr", 0.7781, 0.8058, 0.207], ["B", 0.9042, 0.2563, 0.2968], ["Pr", 0.7409, 0.309, 0.8103], ["O", 0.2696, 0.5598, 0.6544], ["O", 0.8173, 0.5372, 0.504], ["Pr", 0.38, 0.7919, 0.0569], ["Pr", 0.919, 0.4443, 0.0783], ["O", 0.8677, 0.1826, 0.7067], ["O", 0.0245, 0.4971, 0.8667], ["O", 0.9952, 0.7966, 0.8298], ["O", 0.1187, 0.4048, 0.1113], ["Pr", 0.0562, 0.8491, 0.0238], ["O", 0.238, 0.9219, 0.0028], ["Pr", 0.7809, 0.1478, 0.5276], ["B", 0.6525, 0.7305, 0.7415], ["O", 0.8653, 0.2941, 0.4006], ["O", 0.2605, 0.7081, 0.8706], ["O", 0.6427, 0.6362, 0.8106], ["Pr", 0.4267, 0.6463, 0.7769], ["O", 0.9296, 0.7832, 0.3315], ["Pr", 0.2945, 0.3539, 0.6677], ["O", 0.7603, 0.7685, 0.9983], ["Pr", 0.5912, 0.8559, 0.5489], ["O", 0.5694, 0.8461, 0.9781], ["O", 0.77, 0.5872, 0.1751], ["Pr", 0.2088, 0.2611, 0.3327], ["O", 0.4836, 0.4297, 0.7458], ["O", 0.9596, 0.6067, 0.6419], ["O", 0.7883, 0.9412, 0.574], ["O", 0.2817, 0.6381, 0.1474], ["Pr", 0.6211, 0.5021, 0.5974], ["O", 0.6354, 0.1337, 0.3425], ["O", 0.5581, 0.401, 0.1154], ["O", 0.7317, 0.7193, 0.6594], ["Pr", 0.314, 0.6491, 0.4893], ["Pr", 0.5094, 0.1481, 0.1455], ["O", 0.6907, 0.0359, 0.1719], ["Pr", 0.0323, 0.304, 0.781], ["O", 0.3114, 0.3747, 0.0748], ["B", 0.6876, 0.8586, 0.9637], ["O", 0.0042, 0.1952, 0.2904], ["O", 0.925, 0.9402, 0.1417], ["B", 0.5491, 0.7395, 0.3136], ["O", 0.4274, 0.9667, 0.1826], ["O", 0.5598, 0.4514, 0.3986], ["Pr", 0.2027, 0.5357, 0.9706], ["O", 0.1592, 0.8526, 0.2411], ["O", 0.0391, 0.8945, 0.6046], ["O", 0.2392, 0.3329, 0.8547], ["O", 0.8356, 0.2807, 0.1993], ["O", 0.4508, 0.7653, 0.3725], ["O", 0.4947, 0.6566, 0.586], ["Pr", 0.4179, 0.4861, 0.2249], ["O", 0.1217, 0.101, 0.7516], ["O", 0.2343, 0.481, 0.3596], ["O", 0.1079, 0.667, 0.4732], ["O", 0.6559, 0.7686, 0.368], ["O", 0.0965, 0.3394, 0.6049], ["Pr", 0.0156, 0.9776, 0.3159], ["Pr", 0.0351, 0.4731, 0.4718], ["Pr", 0.8731, 0.6292, 0.8461], ["Pr", 0.7465, 0.4522, 0.3093], ["O", 0.0181, 0.6417, 0.0649], ["B", 0.2062, 0.3255, 0.1018], ["Pr", 0.4515, 0.3447, 0.9313], ["O", 0.8143, 0.4727, 0.6949], ["B", 0.8622, 0.5369, 0.6148], ["O", 0.4335, 0.022, 0.5101], ["Pr", 0.5411, 0.0262, 0.8491], ["O", 0.6524, 0.2925, 0.5862], ["O", 0.8973, 0.2726, 0.9389], ["B", 0.7131, 0.0633, 0.2855], ["Pr", 0.6306, 0.59, 0.025], ["O", 0.286, 0.8251, 0.6116], ["Pr", 0.1045, 0.6413, 0.2526], ["O", 0.6227, 0.2078, 0.918], ["O", 0.8067, 0.0196, 0.344], ["O", 0.4001, 0.2574, 0.272], ["O", 0.4331, 0.5665, 0.9615], ["O", 0.3933, 0.102, 0.6982], ["O", 0.1944, 0.2062, 0.123], ["Pr", 0.3279, 0.9341, 0.3281], ["O", 0.7315, 0.9625, 0.9197], ["O", 0.0057, 0.0368, 0.9452], ["O", 0.1894, 0.0598, 0.4037], ["Pr", 0.5037, 0.248, 0.4442], ["Pr", 0.9409, 0.9873, 0.7551], ["B", 0.4683, 0.0645, 0.6194], ["O", 0.3237, 0.261, 0.501], ["Pr", 0.89, 0.7724, 0.5143], ["O", 0.7674, 0.4801, 0.9401], ["O", 0.5761, 0.824, 0.745], ["Pr", 0.8498, 0.107, 0.0459]]}, "run_times": ["r²SCAN and HSE06 on the channel in our DFT code, 2 runs (3 to 12 atoms): 22 to 28 s each on 16 vCPUs (AMD EPYC, Intel Xeon).", "melt, quench and vibrations of the glass with PET-MAD, 6 runs (100 atoms): 1,497 to 2,666 s each on 4 vCPUs (AMD EPYC).", "r²SCAN relaxation of the glass in our DFT code, 6 runs (100 atoms): 175 to 558 s each on 16 vCPUs (AMD EPYC).", "levels of the glass in our DFT code, once with HSE06 and twice with dielectric-dependent PBE0, 6 runs (100 atoms): 219 to 493 s each on 16 vCPUs (AMD EPYC, Intel Xeon).", "melt and quench of the film with PET-MAD, 16 runs (122 atoms): 858 to 2,752 s each on 4 vCPUs (AMD EPYC, Intel Xeon).", "relaxation of the sheet on the film with PET-MAD and D3, 16 runs (158 atoms): 400 to 830 s each on 4 vCPUs (AMD EPYC).", "r²SCAN+rVV10 relaxation of the stack in our DFT code, 16 runs (158 atoms): 98 to 205 s each on 16 vCPUs (AMD EPYC, Intel Xeon)."]}